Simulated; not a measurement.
{"formula": "TlAg2VCl6", "space_group": "P1", "property": "effective masses", "method": {"name": "r²SCAN+U+rVV10 without spin–orbit coupling or phonons, as the bare bands' conductivity masses, averaged over each edge's carriers at 300 K", "program": "The DFT code and BoltzTraP2 26.3.1"}, "notes": ["A carrier's mass is the harmonic mean over directions.", "The distance to the next band is the least at one k-point, among the states within 0.1 eV of the edge.", "A density-of-states mass is that of one band with both spins which would hold as many carriers.", "Spin–orbit coupling on its heavy atoms can change the masses markedly.", "The moments are held in their order, which a real crystal may have lost at 300 K. Another order, even of nearly the same energy, can halve or double a heavy mass.", "These masses can depend strongly on the U, and with the same U two codes differed by a quarter in one of our tests. Real carriers in such a crystal may hop as small polarons, which are left out.", "Coordinates of k are in the reciprocal axes of the conventional cell.", "The remaining notes are on the crystal's structure and ground state.", "In our tests on five chlorides and bromides, the gap in r²SCAN with a U was up to 1.5 eV too narrow.", "r²SCAN+U+rVV10 can choose the wrong magnetic order, or give one to a crystal that really has none.", "With a U, an order of the d orbitals can distort a crystal far more than it really does."], "caution": "Some of these results are doubtful; see the notes after them.", "structure": {"cell": {"a": 6.697, "b": 6.741, "c": 7.272, "alpha": 63.45, "beta": 63.52, "gamma": 60.75}, "sites": [["Tl", "1a", 0, 0, 0], ["Ag", "1a", 0.1752, 0.1711, 0.4681], ["Ag", "1a", 0.7089, 0.7174, 0.8546], ["V", "1a", 0.521, 0.5251, 0.4221], ["Cl", "1a", 0.1501, 0.7302, 0.6431], ["Cl", "1a", 0.3543, 0.5315, 0.191], ["Cl", "1a", 0.4729, 0.1459, 0.6405], ["Cl", "1a", 0.5346, 0.9114, 0.1918], ["Cl", "1a", 0.7369, 0.4647, 0.6458], ["Cl", "1a", 0.9093, 0.3647, 0.1897]], "relaxed_in": "r²SCAN+U+rVV10 (U = 1 eV on V)", "starting_structure": "a calculated one from the Alexandria database"}, "values": {"electron_mass_mₑ": 3.8, "electron_masses_by_direction_mₑ": {"at 9° from [011]": 2.0, "at 5° from the normal to the bc plane": 5.6, "at 14° from [01−1]": 8.7}, "electron_density_of_states_mass_mₑ": 2.2, "effective_density_of_conduction_states_at_300_K_per_cm3": 8.3e+19, "conduction_bottom_at": "zone-boundary point k = (0.5, 0, 0)", "distance_to_the_next_conduction_band_of_its_spin_eV": 1.43, "distance_to_the_conduction_bottom_of_the_other_spin_eV": 1.26, "hole_mass_mₑ": 2.0, "hole_masses_by_direction_mₑ": {"at 11° from c": 1.1, "at 10° from [1−10]": 1.8, "at 5° from [11−1]": 12}, "hole_density_of_states_mass_mₑ": 3.0, "effective_density_of_valence_states_at_300_K_per_cm3": 1.3e+20, "valence_top_at": "near k = (0.37, 0.36, 0)", "distance_to_the_next_valence_band_of_its_spin_eV": 0.14, "distance_to_the_valence_top_of_the_other_spin_eV": 0.02}, "ground_state": {"method": "r²SCAN+U+rVV10", "program": "dft", "energy_above_hull_meV_per_atom": 50, "magnetic_order": "ferromagnetic", "kind_of_order_is_decided_in_this_method": false}, "notes_on_the_results": {"notes": ["The gap of these bands, 0.90 eV, is well under HSE06's, 2.19, but HSE06 can overstate the gaps of such compounds, so either may be the nearer.", "The remaining notes are on the crystal's structure and ground state.", "The crystal's relaxation began in space group R3 with 10 atoms in the primitive cell, and didn't keep that symmetry.", "The magnetic order is undecided, since the lowest states are too close to rank with confidence.", "The gap depends on the order: in r²SCAN+U+rVV10 and on the same k-points, another state, with opposed spins and no net moment, has a gap that is 0.14 eV wider."], "on_the_method": {"known_error": "We have no test on magnets or on bands as narrow as its electrons', whose masses depend strongly on the functional and the U, and whose real carriers often hop as small polarons."}}, "run_times": {"this_property": ["r²SCAN+U+rVV10 single point with band energies, 6 runs (10 atoms, 180 k-points, spin-polarised): from 21 s (bands at 112 k-points) to 82 s (bands at 320 k-points) on 16 vCPUs, summing to 4.3 min.", "BoltzTraP2, band interpolation and Boltzmann transport (10 atoms, 6 bands, 640 irreducible k-points): 9 s on 4 vCPUs (AMD EPYC).", "Together these used 70 vCPU-minutes."]}}